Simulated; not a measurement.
{"title": "The residual resistivity of WSi2 (C11b) with vacancies on sites of Si, 3.2 for each 100 of all its sites, which is 5% of its Si sites", "composition, at.%": {"W": 34.4, "Si": 65.6}, "the perfect crystal": "WSi2 (C11b), I4/mmm (139)", "series": ["The residual resistivity of WSi2 (C11b) with vacancies on sites of Si", "The residual resistivity of WSi2 (C11b) with defects, about 3 for each 100 of all the crystal's sites", "The residual resistivity of silicides with vacancies on sites of Si, about 3 for each 100 of all the crystal's sites"], "method": "The Kubo–Greenwood formula, summed by our own script on the levels and velocities of plane-wave PAW DFT in VASP 6.6.1, in r²SCAN, PBEsol and LDA, all on structures that PBEsol relaxed at 400 eV on 2×2×2 k-points. Each method has one self-consistent run on each cell, on 8 other inequivalent k-points, at 400 eV, with a Gaussian smearing of 0.1 eV and the PBE PAW datasets Si and W. The runs have no spin, and no moments were tried. A periodic cell conducts perfectly by itself, so each one's conductivity, as a mean over directions, was summed with an added scattering rate η of 0.1 to 0.5 eV (a Lorentzian's half width), and fitted to 1/(ρ + aη) + cη. The result is the cells' mean ρ, and the extrapolation is our own. The atoms are at rest, so it leaves out phonons, as well as grain boundaries, surfaces, spin–orbit coupling and localisation beyond the cell.", "structures found by": "Three supercells of different shapes each had 63 W and 126 Si sites. In each, 6 random Si atoms were taken out. Each cell was shaken and relaxed on the learned potential PET-MAD, and PBEsol then relaxed its atoms and its cell. The disorder is frozen in, and wasn't annealed. We didn't calculate whether the crystal would hold so much, or would hold it in this form, so a real film may instead have other defects, clusters or a second phase.", "our tests": "We compared about 680 of our results with about 3 defects for each 100 sites, in PBEsol, with the dilute limit by another method and program, which they needn't match exactly. In hosts with ample carriers, about 530 defects with no spin gave a median of 0.99 times that limit, with four fifths between 0.78 and 1.22 times, and all between 0.3 and 2.5. Another 70 weak scatterers, whose limit is under 5 µΩ·cm, gave 0.8 to 2.3 times, and 34 that were run with spin 0.2 to 1.9. In semimetals and other hosts with few carriers, 46 gave 0.1 to 3.3 times. That leaves out the cases that we call unresolved and ten whose guests lay in another place, and no larger amount was compared. The functionals share these errors, so their spread is no bound on them.", "lab check": "This method narrowly passed its lab check on crystals. r²SCAN (or PBEsol, for three with moments) was off by a factor of 1.32 on average, where our limit for passing is 1.35, against the measured residual resistivities of 21 crystals with 2 to 26% of vacancies or solutes. It gave 0.6 to 1.3 times the measured value, but 3.5 times for one nitride whose perfect crystal is unstable. It put in the right order all ten pairs that differ only in amount, and whose measured values differ by over 20%. None had interstitials or exchanged atoms, and none was of NiAl, TiN, Ru, Mo, Rh or Ir.", "doubts": ["Some of these results are doubtful; see the notes after them."], "results": {"r²SCAN": {"the residual resistivity, in µΩ·cm": 103, "the same from each cell alone, µΩ·cm": [92.8, 116, 99.9], "the same from η of 0.2 to 0.6 eV, µΩ·cm": 114, "the same for the perfect crystal, which should give zero, µΩ·cm": 1.3, "states at the Fermi level, per eV and atom": 0.35, "the perfect crystal's states there": 0.069}, "PBEsol": {"the residual resistivity, in µΩ·cm": 99.0, "the same from each cell alone, µΩ·cm": [89.3, 113, 94.5], "the same from η of 0.2 to 0.6 eV, µΩ·cm": 110, "the same for the perfect crystal, which should give zero, µΩ·cm": 1.2, "states at the Fermi level, per eV and atom": 0.37, "the perfect crystal's states there": 0.073}, "LDA": {"the residual resistivity, in µΩ·cm": 98.8, "the same from each cell alone, µΩ·cm": [88.8, 113, 94.6], "the same from η of 0.2 to 0.6 eV, µΩ·cm": 110, "the same for the perfect crystal, which should give zero, µΩ·cm": 1.2, "states at the Fermi level, per eV and atom": 0.37, "the perfect crystal's states there": 0.074}}, "the methods' range, as % of their mean": 4, "the resistivity over the number of defects for each 100 of all the sites, µΩ·cm": {"r²SCAN": 32, "PBEsol": 31, "LDA": 31}, "each element's rough share of the states at the Fermi level within the atoms' spheres, in r²SCAN, %": {"W": 93, "Si": 7}, "the relaxed cells, in PBEsol": {"density, g/cm³": 9.91, "the perfect crystal's density, g/cm³": 9.95, "swelling over the perfect crystal with as many sites, % by volume (unsure by 0.5 points or more)": -0.7, "the largest principal strain of any cell against the perfect crystal, at equal volumes, % (unsure by up to 2 points)": 1.1, "rms move of the atoms from their sites, Å": 0.06, "shortest and typical distance from an atom of the first element to the nearest of the second, Å": {"W–W": [3.1, 3.15], "W–Si": [2.51, 2.58], "Si–Si": [2.52, 2.59]}}, "the first cell": {"vectors, Å": [[-11.119, 4.766, 3.938], [6.355, 9.534, 7.879], [1.587, 7.943, -11.815]], "atoms, Å": [["Si", 1.59, 7.95, -9.18], ["Si", 1.58, 7.96, -6.56], ["Si", -3.18, 3.2, 2.62], ["Si", -1.69, 11.02, -6.52], ["Si", -1.64, 4.77, -1.3], ["Si", -1.58, 4.77, 1.31], ["Si", -0.01, 6.36, -5.26], ["Si", -0.02, 6.35, -2.63], ["Si", 0.02, 3.19, 2.62], ["Si", 1.58, 11.13, -6.56], ["Si", 1.59, 4.76, -1.31], ["Si", 1.67, 4.79, 1.31], ["Si", -6.34, 12.72, -5.26], ["Si", -6.34, 12.7, -2.63], ["Si", -6.34, 6.34, 2.62], ["Si", -6.34, 6.41, 5.24], ["Si", -4.76, 7.89, -1.3], ["Si", -4.78, 7.95, 1.31], ["Si", -3.18, 9.52, -2.75], ["Si", -3.18, 12.67, -5.24], ["Si", -3.18, 12.71, -2.62], ["Si", -3.19, 6.36, 2.62], ["Si", -1.6, 14.3, -6.56], ["Si", -1.61, 7.95, -1.33], ["Si", -1.58, 7.94, 1.31], ["Si", -0.07, 9.53, -5.23], ["Si", 0.0, 9.54, -2.64], ["Si", 0.0, 12.71, -5.26], ["Si", -0.01, 12.71, -2.63], ["Si", 0.02, 6.36, 2.62], ["Si", 0.06, 6.36, 5.24], ["Si", 1.58, 7.93, -1.31], ["Si", 1.7, 8.02, 1.36], ["Si", 3.18, 9.55, -5.25], ["Si", 3.17, 9.53, -2.63], ["Si", 3.28, 12.81, -5.3], ["Si", 3.17, 12.7, -2.64], ["Si", 3.21, 6.38, 2.69], ["Si", -7.94, 11.12, -1.31], ["Si", -7.93, 11.11, 1.32], ["Si", -7.85, 8.04, 6.52], ["Si", -6.35, 15.95, -2.65], ["Si", -6.34, 9.54, 2.76], ["Si", -4.75, 11.11, -1.31], ["Si", -4.76, 11.12, 1.33], ["Si", -4.86, 8.07, 6.52], ["Si", -3.19, 15.91, -2.64], ["Si", -3.18, 9.54, 2.63], ["Si", -3.22, 9.59, 5.23], ["Si", -1.6, 11.11, -1.31], ["Si", -1.59, 11.13, 1.32], ["Si", -1.59, 7.96, 6.55], ["Si", 0.0, 15.89, -2.63], ["Si", 0.06, 9.53, 2.64], ["Si", 0.02, 9.54, 5.27], ["Si", 1.58, 11.12, -1.31], ["Si", 1.69, 11.02, 1.35], ["Si", 3.29, 15.82, -5.29], ["Si", 3.17, 15.9, -2.64], ["Si", 3.17, 9.5, 5.14], ["Si", 4.78, 11.12, -1.3], ["Si", 4.68, 11.0, 1.37], ["Si", 6.24, 15.8, -5.29], ["Si", 6.36, 15.9, -2.63], ["Si", -6.34, 12.7, 2.63], ["Si", -6.36, 12.68, 5.24], ["Si", -4.77, 14.32, -1.31], ["Si", -4.76, 14.29, 1.31], ["Si", -4.85, 17.57, -1.34], ["Si", -4.76, 17.47, 1.31], ["Si", -4.75, 11.15, 6.51], ["Si", -4.82, 11.13, 9.18], ["Si", -3.18, 12.69, 2.75], ["Si", -1.58, 14.3, -1.3], ["Si", -1.6, 14.29, 1.31], ["Si", -1.6, 17.48, -1.31], ["Si", -1.57, 17.48, 1.32], ["Si", -1.69, 11.22, 6.51], ["Si", -1.57, 11.12, 9.18], ["Si", 0.0, 12.7, 2.62], ["Si", 0.02, 12.76, 5.27], ["Si", 1.59, 14.3, -1.3], ["Si", 1.6, 14.3, 1.31], ["Si", 1.58, 17.47, -1.3], ["Si", 1.7, 17.58, 1.36], ["Si", 1.59, 11.17, 6.57], ["Si", 1.59, 11.13, 9.18], ["Si", 3.19, 12.65, 2.64], ["Si", 3.09, 12.79, 5.29], ["Si", 4.77, 14.3, -1.3], ["Si", 4.75, 14.29, 1.32], ["Si", 4.77, 17.47, -1.3], ["Si", -1.7, 8.05, -6.52], ["Si", 4.74, 11.1, 6.55], ["Si", -1.59, 1.6, 1.31], ["Si", 6.35, 12.68, 2.62], ["Si", -0.02, 3.17, -2.62], ["Si", -4.77, 14.22, 6.54], ["Si", -4.79, 14.29, 9.2], ["Si", -3.17, 15.89, 2.63], ["Si", -3.18, 15.8, 5.25], ["Si", -1.6, 20.65, -1.31], ["Si", -7.93, 11.11, -6.56], ["Si", -1.61, 14.22, 6.55], ["Si", -7.94, 4.76, 1.31], ["Si", 0.0, 15.89, 2.63], ["Si", 0.1, 15.79, 5.31], ["Si", -6.35, 3.2, 2.62], ["Si", -4.66, 11.03, -6.52], ["Si", -4.77, 4.76, 1.18], ["Si", -3.18, 6.4, -5.23], ["Si", -3.27, 6.25, -2.59], ["Si", -3.18, 19.06, 2.64], ["Si", -9.53, 9.52, -2.63], ["Si", -9.52, 6.35, 2.64], ["Si", -7.94, 14.3, -6.56], ["Si", -7.95, 7.91, -1.32], ["Si", -7.92, 7.94, 1.32], ["Si", -6.3, 9.53, -5.23], ["Si", -6.34, 9.51, -2.61], ["W", 1.58, 7.94, -11.8], ["W", -3.14, 3.15, 0.03], ["W", -1.58, 4.75, -3.95], ["W", 0.0, 6.36, -7.87], ["W", 0.0, 3.18, 0.0], ["W", 1.58, 4.76, -3.95], ["W", -6.35, 12.7, -7.86], ["W", -6.4, 6.37, 0.02], ["W", -4.8, 7.91, -3.91], ["W", -3.18, 9.53, -7.96], ["W", -4.76, 4.77, 3.93], ["W", -3.14, 6.38, 0.03], ["W", -1.57, 7.9, -3.91], ["W", 0.01, 9.54, -7.88], ["W", 0.0, 12.72, -7.87], ["W", 0.01, 6.35, 0.0], ["W", 1.58, 7.94, -3.95], ["W", -7.93, 14.3, -3.94], ["W", 1.55, 4.73, 3.91], ["W", 3.14, 6.38, -0.03], ["W", -7.95, 11.12, -3.93], ["W", -7.97, 7.91, 3.91], ["W", -6.36, 9.53, 0.01], ["W", -4.8, 11.15, -3.91], ["W", -4.72, 7.91, 3.92], ["W", -3.18, 9.54, -0.02], ["W", -1.56, 11.16, -3.91], ["W", -1.57, 7.95, 3.94], ["W", 0.0, 9.53, -0.01], ["W", 1.59, 11.13, -3.95], ["W", 1.56, 7.93, 3.94], ["W", 3.18, 9.53, -0.09], ["W", -6.35, 15.89, 0.0], ["W", -6.32, 12.72, 7.87], ["W", -6.36, 12.71, -0.01], ["W", -4.76, 14.3, -3.93], ["W", -4.75, 17.49, -3.89], ["W", -4.77, 11.13, 3.91], ["W", -3.17, 12.71, 0.01], ["W", -1.6, 14.32, -3.94], ["W", -1.58, 17.48, -3.93], ["W", -1.54, 11.09, 3.92], ["W", 0.01, 12.7, -0.01], ["W", 1.57, 14.3, -3.93], ["W", 1.58, 17.47, -3.94], ["W", 1.57, 11.15, 3.96], ["W", 3.18, 12.71, -0.01], ["W", 4.76, 14.3, -3.85], ["W", 3.18, 9.54, 7.87], ["W", 4.8, 11.15, 3.97], ["W", -4.76, 17.47, 3.95], ["W", -4.79, 14.34, 3.9], ["W", -3.18, 15.9, 0.0], ["W", -3.2, 12.7, 7.96], ["W", -1.56, 14.32, 3.91], ["W", 0.0, 15.9, 0.0], ["W", -0.03, 12.68, 7.9], ["W", 1.59, 14.29, 3.85], ["W", 3.18, 15.88, 0.0], ["W", -3.17, 19.07, 0.02], ["W", -3.19, 15.88, 7.89], ["W", -1.59, 17.47, 3.95], ["W", -0.01, 19.06, 0.01]]}, "notes_on_the_results": {"doubts": ["The perfect crystal has few or slow carriers, which so few k-points sample poorly, so with few or weak defects the value may be off severalfold."]}, "run_times": ["relaxations with the learned potential PET-MAD, and not DFT, 4 runs (183 to 189 atoms): 28 to 39 s each on 4 vCPUs (AMD EPYC).", "PBEsol relaxation, in VASP, 4 runs (183 to 189 atoms): 219 to 1,138 s each on 32 vCPUs (AMD EPYC, Intel Xeon).", "r²SCAN single point with optical matrix elements, in VASP, 6 runs (183 to 189 atoms): 702 to 1,361 s each on 32 vCPUs (AMD EPYC, Intel Xeon).", "PBEsol single point with optical matrix elements, in VASP, 6 runs (183 to 189 atoms): 388 to 1,171 s each on 32 vCPUs (AMD EPYC, Intel Xeon).", "LDA single point with optical matrix elements, in VASP, 6 runs (183 to 189 atoms): 657 to 1,268 s each on 32 vCPUs (AMD EPYC, Intel Xeon)."]}